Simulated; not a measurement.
{"formula": "Li2CeNpS4", "space_group": "P2/m", "property": "altermagnetism and spin splitting", "method": {"name": "r²SCAN", "program": "dft", "known_error": "Its classing of a given order agreed with a second analysis for all 137 antiferromagnets in our tests, so it is as sure as the calculated order and structure."}, "notes": ["The values leave out spin–orbit coupling.", "The remaining notes are on the crystal's structure and ground state.", "r²SCAN leaves the 4f electron of trivalent Ce at the Fermi level, which can make an insulator a metal. A partly filled 4f shell has several states in r²SCAN, and a calculation can end in one that is up to 0.1 eV per atom above the lowest.", "A partly filled 5f shell has several states in r²SCAN, and a calculation can end in one that is up to 0.1 eV per atom above the lowest, with another gap and another ranking of the magnetic orders.", "The moments on neptunium are the spins alone, without the orbital moment, which opposes the spin and is usually as large or larger. The real moments on neptunium, and their order, may be quite different, or they may vanish.", "r²SCAN puts the filled 5f levels of neptunium too high and the empty ones too low, so the real gap may be much wider than r²SCAN's.", "r²SCAN can choose the wrong magnetic order, or give one to a crystal that really has none."], "values": {"is_altermagnet": false, "largest_spin_moment_within_a_sphere_μB": 3.64}, "structure": {"cell": {"a": 6.624, "b": 4.069, "c": 7.046, "beta": 110.7}, "sites": [["Li", "1a", 0, 0, 0], ["Li", "1f", 0, 0.5, 0.5], ["Ce", "1e", 0.5, 0.5, 0], ["Np", "1g", 0.5, 0, 0.5], ["S", "2m", 0.2438, 0, 0.7448], ["S", "2n", 0.2457, 0.5, 0.2521]], "relaxed_in": "r²SCAN", "starting_structure": "a calculated one from the Alexandria database"}, "ground_state": {"method": "r²SCAN", "program": "dft", "energy_above_hull_meV_per_atom": 37, "magnetic_order": "antiferromagnetic"}, "notes_on_the_results": {"notes": ["In the calculated order, Np spins are parallel out to 6.62 Å, and opposed in all of the Np–Np pairs at 7.05 Å and in 1/3 at 7.78 Å. In the calculated order, Ce spins are parallel out to 6.62 Å, and opposed in all of the Ce–Ce pairs at 7.05 Å and in 1/3 at 7.78 Å. The real crystal's pattern can be another.", "It isn't an altermagnet, since a translation takes one spin's atoms to the other's, which makes the two spins' bands the same at every k-point. None of the orders that were searched is one."]}}